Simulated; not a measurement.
{"formula": "Rh2Ge3Se3", "space_group": "R-3", "property": "self-trapping of a carrier as a small polaron", "of": {"carrier": "electron"}, "method": {"name": "r²SCAN supercell at one k-point, searched from several distortions in PBEsol, with the carrier's self-interaction avoided by taking its energy from an orbital of the distorted, neutral cell and its forces from a run with a twentieth of it", "program": "VASP 6.6.1, with our DFT code for the permittivities", "known_error": "In 34 cases in oxides and halides, of which only three were free holes, it agreed with measurement on whether a carrier traps itself."}, "notes": ["Only a few of the crystal's bonds and sites were distorted, so a trap elsewhere isn't ruled out."], "values": {"trapping_energy_eV": 0.0}, "structure": {"cell": {"a": 12.125, "c": 14.93}, "sites": [["Rh", "6c", 0, 0, 0.2469], ["Rh", "18f", 0.0011, 0.4973, 0.2491], ["Ge", "18f", 0.0106, 0.174, 0.8391], ["Ge", "18f", 0.0587, 0.6036, 0.106], ["Se", "18f", 0.0242, 0.1866, 0.3338], ["Se", "18f", 0.0509, 0.597, 0.5966]], "relaxed_in": "r²SCAN", "starting_structure": "a calculated one from the Materials Project"}, "ground_state": {"method": "r²SCAN", "program": "our DFT code", "energy_above_hull_meV_per_atom": 0, "magnetic_order": "none"}, "notes_on_the_results": {"notes": ["The supercell has 64 atoms, and its images lie 12.1 Å apart. In that cell, at one mean-value k-point, away from Γ, VASP relaxed five starting distortions with PBEsol, in which none bound the electron, and then the likeliest of them with r²SCAN. In r²SCAN, at that k-point, the undistorted cell's lowest empty orbital is 62% on Rh, 21% on Se and 18% on Ge, counting only what lies within spheres about the atoms, which would miss much of it if it is s-like.", "No self-trapped electron was found. From the likeliest starting structure it spread too far to count as localised in both functionals, even when the forces that it exerts on the atoms were artificially increased. So the trapping energy is given as 0. A large polaron, wider than the cell, isn't ruled out.", "A starting distortion around a single atom was calculated for Rh and Ge, and for no other element. A lower state may have been missed, since the starting structures covered one of the two sites of Ge.", "The remaining notes are on the crystal's structure and ground state.", "At its size, the gap in r²SCAN is typically 20 to 40% too narrow, by our tests, and can be under half the real one."]}, "run_times": {"this_property": ["Our DFT code, r²SCAN single point (32 atoms, 3×3×3 k-mesh): 26 s on 4 vCPUs (AMD EPYC).", "Our DFT code, r²SCAN DFPT Γ-point phonons, permittivity and Born charges with their ground state (32 atoms, 54 k-points, further k-points of its own for the field's response): 10 min on 16 vCPUs (AMD EPYC)."]}}